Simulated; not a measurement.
{"reaction": "[Co(C₄H₄O₆)(H₂O)₄]⁺ ⇌ [Co(C₄H₃O₆)(H₂O)₃] + H₂O + H⁺", "what": "Loss of a proton from Co(III) with 1 × L-tartrate, at a net charge of +1", "ligand": {"name": "L-tartrate", "as_a_neutral_molecule": "C₄H₆O₆", "SMILES_without_its_movable_protons,_and_with_its_donors_numbered": "[O-:2]C(=[O:3])[C@H]([O-:1])[C@@H]([O-:6])C([O-:4])=[O:5]"}, "about": "An equilibrium in water at 25 °C and infinite dilution, of the sort that decides what wet etches, cleans and polishes dissolve and keep in solution. A complex here has one central atom, and is given in its lowest form found, with whatever number of bound waters that has. Ions and ligands are crossed to fill series, so many of these species would really precipitate, polymerise or react further, or form too slowly to be seen, and none of that is considered.", "series": ["Loss of a proton from M(III) with 1 × L-tartrate, at a net charge of +1", "Loss of a proton from Co(III) with 1 × L, at a net charge of +1", "Loss of a proton from Co(III) with n × L-tartrate, at a net charge of +3 − 2n", "Loss of a proton from Co(III) with 1 × L-tartrate, at a net charge of q"], "method": {"solvent": "There are two models of the water, both inside a continuum. The fuller one gives each solute 12 explicit outer waters, beyond any that are bound to its centre. The other has no outer waters. The continuum has no hydrogen bonds, and hydrates small or highly charged ions too weakly, so without outer waters a reaction that neutralises charge is often too favourable by many powers of ten.", "structures": "The learned potential OrbMol-v2, with a cheap continuum and corrections from DFT, searched the number of bound waters, the donors, the protons' places, the shape and the conformation. The lowest forms were then relaxed in B3LYP-D4 by PySCF, in C-PCM water with SMD's radii, with def2-SVP on H to F, def2-TZVP on heavier atoms (less the main groups' f functions), and diffuse functions on N, chalcogens and halogens. They were ranked by their free energy in ωB97M-V, the main method, less 8 kJ/mol for each bound water, which is our estimate of its gain from outer waters. The lowest was given outer waters, as were any close second and any likely form with one or two more bound waters, which may last only among outer ones. The lowest of those was then taken, by that method and the potential's vibrations, or by DFT's own where those were in doubt. It's used in every method. The model with no outer waters uses the form from which that cluster was begun, which needn't be its own lowest. Except under its clusters, a species is described below as it is with no outer waters.", "outer_waters": "The learned potential searched about 250 arrangements of the outer waters on that form, and B3LYP-D4 relaxed the whole of the likeliest cluster in which the solute keeps its protons and ligands. Its vibrations are from one-sided differences of DFT's forces, less the potential's estimate of their anharmonic error. A solute X has the chemical potential of X(H₂O)₁₂, less that of (H₂O)₁₂ at a twelfth of the liquid's concentration. One minimum so stands for the liquid's many arrangements. Bound waters may come off as it relaxes, which leaves more than 12 outer ones, and those further ones are subtracted at water's own chemical potential. The solute's conformation isn't searched again among the waters, so it may keep an inner hydrogen bond that they would really open. A free ligand, or an ion with only water's ligands, usually has the mean of two or three independent searches. Any CCSD(T) value with outer waters is ωB97M-V's, plus what CCSD(T) changes in the reaction without them, in which each proton is for this counted as H₃O⁺ less H₂O. There is none if a species has another form among the waters.", "free_energies": "All methods share the terms for nuclear motion: a rigid rotor with B3LYP-D4's unscaled harmonic vibrations, from differences of its forces, with Grimme's free-rotor entropy for modes under about 100 cm⁻¹. Small imaginary wavenumbers, which waters' nearly free turns often give, count as real. The terms include the spin's multiplicity and the symmetry number, which for a complex and its clusters is that of its donors on the nearest ideal polyhedron, halved if it's chiral and its ligand isn't. A linear complex has the whole molecule's, if that is larger. Other forms, conformers and orbital degeneracy aren't counted. Solutes are at 1 mol/L, and water is the pure liquid.", "stand_ins": "So it searched again, with a closed-shell element standing in for the centre, for the forms of [Co(C₄H₄O₆)(H₂O)₄]⁺, and for the forms of [Co(C₄H₃O₆)(H₂O)₃]. DFT relaxed both results with the real element, and the second was taken if it was clearly lower or a new form.", "energies": "Final energies are single points by PySCF, in the def2-TZVPD basis with density fitting, in SMD's continuum of water at 25 °C, with SMD18's radii for Br and I and at least 2 Å for each metal. Elements past Kr have def2's scalar-relativistic core potentials, and there is no other relativity, no spin–orbit coupling and no counterpoise correction. The second continuum is C-PCM, with 1.2 times the van der Waals radii (1.32 Å for H, and at least 2.4 Å for metals) and no surface tensions. The values in a vacuum are on the same structures. There most ions with two or more negative charges don't bind their last electrons, which only the basis holds in.", "water": "With outer waters, a water molecule's chemical potential is the step from (H₂O)₁₂ to (H₂O)₁₃, by the means of about 16 searches of each. Without them, it's that of one molecule in the continuum, at 55.34 mol/L.", "protons": "With outer waters, the proton's chemical potential is calculated, as the step from (H₂O)₁₂ to H⁺(H₂O)₁₂. Without them it isn't calculated: its hydration free energy is −1112.5 kJ/mol, which Tissandier and colleagues derived from measurements (as given by Kelly, Cramer and Truhlar, J. Phys. Chem. B 111, 408).", "properties": "Charges, spins and Wiberg's bond orders are of ωB97M-V's orbitals in SMD, in intrinsic atomic orbitals that are built on the free atoms' Hartree–Fock orbitals. The frontier levels are that calculation's too, where the lowest empty one is often a diffuse state, and the dipole is about the centre of mass.", "tests": "Of 464 species that were searched again with twice the starts, 13 came out over 14 kJ/mol lower with outer waters, which is 2.5 powers of ten in a constant, and 13 as much higher. The largest fall was 25 kJ/mol. Of 925 searches of outer waters on ions that had several, 1 ended over 25 kJ/mol above their middle one, or the lower of two. Such a stray is left out, but wouldn't be noticed in a complex with a ligand, which nearly always has only one. In 189 reactions with no outer waters, ωB97M-V/def2-QZVPPD was 2.9 kJ/mol from the main method on average (4.2% of their free energies' mean size). In 189 reactions with no outer waters, ωB97M-V by Psi4 was 0.9 kJ/mol from the main method on average (1.3% of their free energies' mean size).", "runs": "The runs below include those on rival forms, whose warnings needn't apply to the forms that are used."}, "results": [{"model": "with 12 outer waters", "equation": "[Co(C₄H₄O₆)(H₂O)₄]⁺ ⇌ [Co(C₄H₃O₆)(H₂O)₃] + H₂O + H⁺", "known_error": "Against 183 pKa values of complexes and oxoacids that were measured, or follow from measured constants, ωB97M-V's values with 12 outer waters were 1.6 powers of ten off on average (26% of their mean size), with a mean error of −0.3. The other methods' average misses were: PBE0-D3(BJ) 2.2, r²SCAN-D4 2.6, CCSD(T) 2.1 (on 81). Between like-charged cases that differ only in the ion or the ligand, the 1548 changes were off by 55% of their measured mean size, and 90% of the 1221 of a power of ten or more had the right sign. Within one oxidation state, the 563 changes were off by 80% of their measured mean size, and 85% of the 362 of a power of ten or more had the right sign. The check of ωB97M-V, whose marks were 2 powers of ten, 50% and 85%, was missed. For the 50 with this case's charges, the mean error was −0.1, with a standard deviation of 2.5. For the 9 with this ligand, the mean error was −1.7, with a standard deviation of 3.1. Too few have this ion to give an error for those.", "scatter": "Independent searches of one solute's outer waters scatter by about 6 kJ/mol, which here is a standard deviation of about 1.4 in the value.", "pKa": {"ωB97M-V": 2.2, "PBE0-D3(BJ)": 0.3, "r²SCAN-D4": 0.7}, "agreement": "The 3 methods agree in sign, and span 1.9, or 86% of ωB97M-V's value. They share the structures and the model of the water, whose errors aren't in that spread."}, {"model": "with no outer waters", "equation": "[Co(C₄H₄O₆)(H₂O)₄]⁺ ⇌ [Co(C₄H₃O₆)(H₂O)₃] + H₂O + H⁺", "known_error": "Against 184 pKa values of complexes and oxoacids that were measured, or follow from measured constants, ωB97M-V's values with no outer waters were 3.7 powers of ten off on average (61% of their mean size), with a mean error of −1.6. The other methods' average misses were: PBE0-D3(BJ) 3.7, r²SCAN-D4 3.6, LC-ωPBE-D3(BJ) 3.8, CCSD(T) 4.3 (on 98). Between like-charged cases that differ only in the ion or the ligand, the 1583 changes were off by 91% of their measured mean size, and 87% of the 1256 of a power of ten or more had the right sign. Within one oxidation state, the 564 changes were off by 118% of their measured mean size, and 85% of the 363 of a power of ten or more had the right sign. The check of ωB97M-V, whose marks were 2 powers of ten, 50% and 85%, was missed. For the 50 with this case's charges, the mean error was −2.6, with a standard deviation of 3.1. For the 9 with this ligand, the mean error was −3.4, with a standard deviation of 1.5. Too few have this ion to give an error for those.", "pKa": {"ωB97M-V": -4.0, "PBE0-D3(BJ)": -1.6, "r²SCAN-D4": -2.8, "LC-ωPBE-D3(BJ)": -2.1}, "agreement": "The 4 methods agree in sign, and span 2.4, or 60% of ωB97M-V's value. They share the structures and the model of the water, whose errors aren't in that spread.", "in_another_continuum": {"ωB97M-V in C-PCM": -5.2}}], "free_energy's_parts_kJ_per_mol": {"ωB97M-V energy in a vacuum": 1039.0, "ωB97M-V SMD solvation": 134.6, "the protons' cited hydration": -1112.5, "B3LYP-D4 nuclear motion, with spin and symmetry": -83.7, "total with no outer waters": -22.7, "ωB97M-V change to the model with outer waters": 35.2, "total with 12 outer waters": 12.6}, "species": [{"species": "[Co(C₄H₄O₆)(H₂O)₄]⁺", "spin": "singlet", "spins_tried": ["singlet", "quintet"], "coordination_number": 6, "shape": "octahedral", "opposite_each_other": ["H₂O and H₂O", "H₂O and alcohol O of C₄H₄O₆", "H₂O and carboxyl O of C₄H₄O₆"], "bonds_to_the_centre": [{"donor": "alcohol O of C₄H₄O₆", "B3LYP-D4_lengths_Å": [1.84], "ωB97M-V_bond_orders": [0.56]}, {"donor": "carboxyl O of C₄H₄O₆", "B3LYP-D4_lengths_Å": [1.866], "ωB97M-V_bond_orders": [0.46]}, {"donor": "H₂O", "B3LYP-D4_lengths_Å": [1.92, 1.943, 1.963, 1.978], "ωB97M-V_bond_orders": [0.35, 0.31, 0.28, 0.25]}], "ωB97M-V_charges_e": {"Co": 1.46, "C₄H₄O₆": -1.15, "H₂O, on average": 0.17}, "the_ligands'_movable_protons_are_on": {"alcohol O": 1, "carboxyl O": 1}, "most_positive_proton": {"on": "O", "ωB97M-V_charge_e": 0.447, "B3LYP-D4_bond_length_Å": 0.974}, "ωB97M-V_levels_eV": {"highest filled": -10.006, "lowest empty": -0.347}, "ωB97M-V_dipole_D": 16.89, "ωB97M-V_SMD_solvation_energy_kJ_per_mol": -413.6, "B3LYP-D4_zero_point_energy_kJ_per_mol": 516.7, "symmetry_number": 1, "searched": {"relaxations by the learned potential": 696, "constitutions ranked by DFT": 88, "forms that DFT began to relax": 27}, "other_forms": [{"form": "[Co(C₄H₄O₆)(H₂O)₃]⁺", "spin": "singlet", "shape": "octahedral", "donors": {"carboxyl O of C₄H₄O₆": 2, "alcohol OH of C₄H₄O₆": 1, "H₂O": 3}, "the_ligands'_movable_protons_are_on": {"alcohol O, bound to the centre": 1, "alcohol O": 1}, "free_energy_above_it_with_no_outer_waters_kJ_per_mol": {"ωB97M-V": 13.5, "PBE0-D3(BJ)": 13.1, "r²SCAN-D4": 14.8, "LC-ωPBE-D3(BJ)": 10.1}}, {"form": "[Co(C₄H₅O₆)(OH)(H₂O)₃]⁺", "spin": "quintet", "shape": "octahedral", "donors": {"carboxyl O of C₄H₅O₆": 1, "alcohol OH of C₄H₅O₆": 1, "H₂O": 3, "OH": 1}, "the_ligands'_movable_protons_are_on": {"alcohol O, bound to the centre": 1, "alcohol O": 1, "carboxyl O": 1}, "free_energy_above_it_with_no_outer_waters_kJ_per_mol": {"ωB97M-V": 47.5, "PBE0-D3(BJ)": 12.1, "r²SCAN-D4": 45.4, "LC-ωPBE-D3(BJ)": 44.4}}], "B3LYP-D4_harmonic_wavenumbers_cm⁻¹": "7 59 65 80 106 112 146 149 164 176 188 193 196 216 232 246 269 283 304 344 364 389 422 429 449 459 476 494 519 534 584 595 609 625 640 647 693 746 763 781 793 805 846 906 913 1004 1086 1100 1126 1182 1222 1264 1304 1330 1344 1354 1422 1580 1588 1597 1600 1692 1760 3040 3052 3114 3689 3697 3703 3710 3724 3748 3770 3780 3794", "B3LYP-D4_atoms_Å": "Co 0.000 0.000 0.000; O 0.799 -0.845 1.459; C 0.843 -0.118 2.538; O 1.351 -0.502 3.586; C 0.197 1.267 2.382; O -0.416 1.391 1.131; C 1.249 2.371 2.608; O 2.307 2.225 1.675; C 0.634 3.758 2.475; O 1.075 4.597 1.714; O -0.393 3.951 3.290; H -0.546 1.356 3.195; H 1.630 2.283 3.641; O -1.688 -0.850 0.451; O 1.648 0.854 -0.490; O 0.478 -1.508 -1.189; O -0.863 0.881 -1.527; H 2.350 0.199 -0.652; H -0.127 -1.618 -1.943; H -2.265 -1.000 -0.320; H -1.587 1.468 -1.244; H 2.644 3.108 1.437; H -0.229 1.457 -1.992; H -2.182 -0.252 1.042; H 1.966 1.431 0.266; H 0.483 -2.364 -0.726; H -0.738 4.860 3.188", "its_clusters_with_outer_waters": [{"hydrogen_bonds_given_to_the_outer_waters": 8, "hydrogen_bonds_taken_from_them": 5, "ωB97M-V_charge_on_them_e": 0.44, "B3LYP-D4_bonds_to_the_centre_Å": {"alcohol O of C₄H₄O₆": [1.861], "carboxyl O of C₄H₄O₆": [1.869], "H₂O": [1.933, 1.941, 1.952, 1.964]}, "ωB97M-V_chemical_potential_less_that_with_no_outer_waters_kJ_per_mol": -49.8}], "the_first_cluster's_B3LYP-D4_atoms_Å": "Co 0.000 0.000 0.000; O 1.109 -0.941 1.175; C 1.785 -0.206 1.992; O 2.590 -0.679 2.801; C 1.498 1.297 1.884; O 0.502 1.530 0.932; C 2.779 2.076 1.532; O 3.301 1.623 0.295; C 2.489 3.572 1.445; O 2.766 4.193 0.422; O 1.959 4.077 2.522; H 1.179 1.624 2.891; H 3.516 1.929 2.342; O -1.466 -0.217 1.253; O 1.487 0.267 -1.207; O -0.482 -1.669 -0.916; O -1.127 1.005 -1.237; H 1.976 -0.600 -1.439; H -0.455 -1.591 -1.915; H -2.091 -0.926 0.963; H -2.085 0.728 -1.225; H 3.560 2.410 -0.221; H -1.131 1.959 -0.977; H -2.023 0.616 1.298; H 2.159 0.834 -0.745; H 0.141 -2.400 -0.656; H 1.751 5.085 2.458; O -3.048 -2.074 0.009; H -2.215 -2.283 -0.465; H -3.420 -2.913 0.318; O 1.416 6.586 2.474; H 1.684 6.885 1.567; H 0.458 6.730 2.525; O 0.777 0.990 -3.808; H 0.186 1.757 -3.838; H 1.042 0.911 -2.864; O 2.432 6.919 -0.014; H 2.563 5.945 0.031; H 1.813 7.060 -0.747; O -0.421 -1.428 -3.568; H -1.275 -1.523 -4.016; H -0.109 -0.503 -3.752; O 2.773 -1.901 -1.799; H 2.339 -2.583 -1.237; H 2.554 -2.174 -2.722; O -3.090 1.915 1.194; H -2.514 2.623 0.837; H -3.540 1.551 0.405; O 1.283 -3.593 -0.196; H 1.185 -4.524 -0.445; H 1.717 -3.582 0.697; O 1.898 -2.741 -4.279; H 1.012 -2.327 -4.154; H 2.276 -2.301 -5.056; O -1.021 3.431 0.021; H -0.303 2.924 0.486; H -0.631 4.261 -0.290; O -3.723 0.340 -1.088; H -4.276 0.348 -1.884; H -3.700 -0.592 -0.772; O 2.638 -3.451 2.187; H 2.238 -3.933 2.927; H 2.630 -2.506 2.465"}, {"species": "[Co(C₄H₃O₆)(H₂O)₃]", "spin": "singlet", "spins_tried": ["singlet", "quintet"], "coordination_number": 6, "shape": "octahedral", "opposite_each_other": ["H₂O and alcohol O of C₄H₃O₆", "H₂O and carboxyl O of C₄H₃O₆", "H₂O and carboxyl O of C₄H₃O₆"], "bonds_to_the_centre": [{"donor": "alcohol O of C₄H₃O₆", "B3LYP-D4_lengths_Å": [1.836], "ωB97M-V_bond_orders": [0.57]}, {"donor": "carboxyl O of C₄H₃O₆", "B3LYP-D4_lengths_Å": [1.882, 1.883], "ωB97M-V_bond_orders": [0.45, 0.42]}, {"donor": "H₂O", "B3LYP-D4_lengths_Å": [1.965, 1.966, 1.996], "ωB97M-V_bond_orders": [0.28, 0.27, 0.23]}], "ωB97M-V_charges_e": {"Co": 1.44, "C₄H₃O₆": -1.95, "H₂O, on average": 0.17}, "the_ligands'_movable_protons_are_on": {"alcohol O": 1}, "most_positive_proton": {"on": "O", "ωB97M-V_charge_e": 0.444, "B3LYP-D4_bond_length_Å": 0.974}, "ωB97M-V_levels_eV": {"highest filled": -9.546, "lowest empty": -0.037}, "ωB97M-V_dipole_D": 21.65, "ωB97M-V_SMD_solvation_energy_kJ_per_mol": -248.2, "B3LYP-D4_zero_point_energy_kJ_per_mol": 416.3, "symmetry_number": 1, "searched": {"relaxations by the learned potential": 792, "constitutions ranked by DFT": 96, "forms that DFT began to relax": 24}, "other_forms": [{"form": "[Co(C₄H₃O₆)(H₂O)₃]", "spin": "quintet", "shape": "octahedral", "donors": {"carboxyl O of C₄H₃O₆": 2, "alcohol OH of C₄H₃O₆": 1, "H₂O": 3}, "the_ligands'_movable_protons_are_on": {"alcohol O, bound to the centre": 1}, "free_energy_above_it_with_no_outer_waters_kJ_per_mol": {"ωB97M-V": 48.4, "PBE0-D3(BJ)": 22.8, "r²SCAN-D4": 92.1, "LC-ωPBE-D3(BJ)": 58.0}}], "B3LYP-D4_harmonic_wavenumbers_cm⁻¹": "54i 69 78 98 121 127 151 163 186 189 194 220 265 281 297 328 348 352 374 398 425 439 450 460 522 577 587 607 612 627 647 720 738 743 773 788 870 888 975 1047 1100 1124 1188 1288 1297 1310 1330 1382 1423 1585 1588 1597 1651 1690 3000 3067 3704 3705 3709 3723 3777 3778 3795", "B3LYP-D4_atoms_Å": "Co 0.000 0.000 0.000; O 1.175 -0.095 -1.467; C 1.695 1.068 -1.747; O 2.492 1.248 -2.665; C 1.177 2.174 -0.820; O 0.828 1.588 0.405; C -0.068 2.864 -1.414; O 0.265 3.643 -2.541; C -1.213 1.893 -1.743; O -1.331 0.800 -1.065; O -2.018 2.215 -2.623; H 1.959 2.937 -0.674; H -0.464 3.503 -0.599; O -0.807 -1.765 -0.464; O 1.324 -0.956 1.092; O -1.171 0.129 1.574; H -0.534 3.702 -3.095; H -1.126 -2.272 0.303; H -1.585 -1.642 -1.036; H 0.955 -1.283 1.932; H 2.018 -0.320 1.342; H -0.919 0.906 2.104; H -2.096 0.288 1.314", "its_clusters_with_outer_waters": [{"hydrogen_bonds_given_to_the_outer_waters": 6, "hydrogen_bonds_taken_from_them": 6, "ωB97M-V_charge_on_them_e": 0.15, "B3LYP-D4_bonds_to_the_centre_Å": {"alcohol O of C₄H₃O₆": [1.872], "carboxyl O of C₄H₃O₆": [1.901, 1.909], "H₂O": [1.93, 1.946, 1.966]}, "ωB97M-V_chemical_potential_less_that_with_no_outer_waters_kJ_per_mol": -30.7}], "the_first_cluster's_B3LYP-D4_atoms_Å": "Co 0.000 0.000 0.000; O 0.934 -0.106 -1.662; C 1.456 1.033 -2.011; O 2.101 1.204 -3.047; C 1.157 2.152 -1.015; O 0.973 1.579 0.255; C -0.124 2.913 -1.413; O 0.076 3.660 -2.591; C -1.351 2.002 -1.539; O -1.427 0.932 -0.840; O -2.264 2.368 -2.300; H 1.995 2.867 -1.000; H -0.354 3.582 -0.561; O -1.014 -1.662 -0.268; O 1.401 -1.093 0.794; O -0.898 0.099 1.705; H -0.792 3.760 -3.019; H -0.635 -2.379 -0.870; H -1.964 -1.519 -0.529; H 1.027 -1.719 1.456; H 2.103 -0.532 1.240; H -0.562 0.730 2.397; H -1.888 0.228 1.632; O 2.517 0.991 4.384; H 2.546 0.126 4.819; H 1.557 1.189 4.271; O -0.144 -3.029 2.008; H -0.762 -2.609 1.373; H -0.571 -2.967 2.876; O 2.239 -2.429 -2.426; H 3.008 -2.592 -1.859; H 1.851 -1.584 -2.101; O 0.721 3.588 2.043; H 0.768 2.867 1.362; H 0.049 4.203 1.712; O 0.465 -5.289 0.541; H 0.223 -4.588 1.190; H -0.180 -5.998 0.681; O 3.111 0.690 1.692; H 2.942 0.835 2.654; H 2.456 1.254 1.217; O -4.150 0.438 -2.777; H -3.508 1.171 -2.598; H -5.027 0.844 -2.704; O -0.081 -3.679 -1.660; H 0.113 -4.321 -0.937; H 0.801 -3.368 -1.972; O -0.061 1.676 3.712; H -0.754 1.890 4.355; H 0.146 2.520 3.226; O -3.624 -1.283 -0.776; H -3.861 -0.687 -1.539; H -4.195 -2.062 -0.849; O 2.684 -0.917 -4.799; H 2.626 -1.634 -4.136; H 2.461 -0.128 -4.259; O -3.534 0.302 1.461; H -3.682 -0.303 0.694; H -4.001 -0.108 2.205"}], "run_times": ["a search by a learned potential (OrbMol-v2, with a cheap continuum), with single points and forces by B3LYP-D4 in C-PCM water in PySCF, 4 runs (29 to 30 atoms): 1,667 to 3,746 s each on 16 vCPUs (AMD EPYC, Intel Xeon).", "relaxation of the likeliest forms by B3LYP-D4 in C-PCM water, in PySCF, 6 runs (26 to 30 atoms): 903 to 4,379 s each on 16 vCPUs (AMD EPYC).", "a search by a learned potential (OrbMol-v2, with a cheap continuum and a closed-shell stand-in for the centre), with single points and forces by B3LYP-D4 in C-PCM water in PySCF, 2 runs (29 to 30 atoms): 2,095 to 2,515 s each on 16 vCPUs (AMD EPYC, Intel Xeon).", "a search by a learned potential (OrbMol-v2, with a cheap continuum), with single points by B3LYP-D4 in C-PCM water in PySCF (3 atoms): 18 s on 8 vCPUs (AMD EPYC).", "relaxation of the likeliest forms by B3LYP-D4 in C-PCM water, in PySCF (3 atoms): 17 s on 4 vCPUs (AMD EPYC).", "vibrations by B3LYP-D4 in C-PCM water, in PySCF (3 atoms): 5 s on 4 vCPUs (AMD EPYC).", "def2-TZVPD single points in PySCF, in four functionals in SMD water, and in ωB97M-V also in C-PCM and a vacuum (3 atoms): 11 s on 4 vCPUs (AMD EPYC).", "def2-TZVPD single points in PySCF, in four functionals in SMD water, and in ωB97M-V also in C-PCM and a vacuum, 16 runs (23 to 30 atoms): 882 to 3,813 s each on 8 vCPUs (AMD EPYC, Intel Xeon).", "vibrations by B3LYP-D4 in C-PCM water, in PySCF, 4 runs (23 to 27 atoms): 969 to 1,387 s each on 16 vCPUs (AMD EPYC, Intel Xeon).", "vibrations by B3LYP-D4 in C-PCM water, in PySCF (27 atoms): 1,119 s on 32 vCPUs (AMD EPYC).", "a search of outer waters by a learned potential (OrbMol-v2, with a cheap continuum), 2 runs (59 to 63 atoms): 1,151 to 1,761 s each on 32 vCPUs (AMD EPYC).", "relaxation with outer waters by B3LYP-D4 in C-PCM water, in PySCF, 2 runs (59 to 63 atoms): 1,229 to 2,313 s each on 32 vCPUs (AMD EPYC, Intel Xeon).", "vibrations with outer waters by B3LYP-D4 in C-PCM water, in PySCF, 7 runs (59 to 63 atoms): 2,889 to 4,284 s each on 32 vCPUs (AMD EPYC, Intel Xeon).", "def2-TZVPD single points in PySCF, in three functionals in SMD water, 2 runs (59 to 63 atoms): 2,055 to 2,585 s each on 32 vCPUs (AMD EPYC)."]}